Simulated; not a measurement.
{"material": "amorphous La₀.₇Si₀.₃O₁N₀.₄₃ on GaN", "family": "amorphous insulators on GaN and silicon carbide", "design": {"channel": "GaN", "host": "La", "guest": "Si", "share": 0.3, "nitrogen": 0.3}, "what": "band alignment of amorphous La₀.₇Si₀.₃O₁N₀.₄₃ on GaN(0001)", "method": "The line-up is the mean of 10 stacks in r²SCAN, and the insulator's edges are the median of 6 vibrating cells in dielectric-dependent PBE0. All were quenched with the learned potential PET-MAD. The channel's edges are HSE06's, with spin–orbit coupling. The code is our DFT code, but for the channel's lattice and spin–orbit shift and the permittivity, which are VASP's. The interfaces are abrupt, with no interlayer. A stack has a gap if r²SCAN gives it over 0.3 eV at its one k-point. The others are averaged in, and the barriers are unsound if they are the majority. The optical permittivity is from r²SCAN in VASP.", "check_against_measurements": {"summary": "Barriers for holes were compared with 18 photoemission values from three groups, mostly of simple oxides on GaN. A change of insulator within one group's values was 0.63 eV off, against 1.03 eV for predicting no change, but among the metal oxides alone it was hardly better than predicting no change. Barriers for electrons failed the same check (1.6 eV off, no better than no change), and oxynitrides, the interface's own dipole and the other properties are unchecked.", "properties": {"barrier for holes": {"bar": "missed, with an error in a change of 0.63 eV, where 0.5 was allowed and predicting no change gives 1.03", "least_change_taken_as_resolved": "0.65 eV"}}, "failed": {"barrier for electrons": "an error in a change of 1.63 eV, against a bar of 0.50 and 1.60 for predicting no change"}}, "known_limit": "Against 12 measured cases on GaN and SiC, ten of this method's conduction edges were within about 0.8 eV, as often high as low. MgO's was about 3 eV too low, and that of an oxide of Al and Ti 1.5 eV too high. So a change in the barrier for electrons between insulators was no better than predicting none.", "caveats": ["By our own rule, a cell is partly crystallised if its cations' strongest Bragg peak is over half a perfect crystal's. Glassy ones have 0.15 to 0.4 of it, and some lie between.", "The hybrid's gaps of these glasses can miss those of real films by about 2 eV either way. Silica's is 9.9 eV against a measured 8.9 (Afanas'ev and Stesmans, 2000), and MgO's barriers on GaN are 2.3 eV for holes and 0.1 for electrons, against a measured 1.2 and 2.8 (Supardan and colleagues, 2019)."], "against_photoemission": "This very pair wasn't compared. In the check's La₂O₃ on GaN, the barrier for holes is 0.97 eV below one group's measured value. Nitrogen moves the valence edge, and this design may miss by another amount.", "percent_of_stacks_with_a_gap": 90.0, "channel_gap_ev": 3.154, "values": {"electron_barrier_ev": 1.706, "hole_barrier_ev": -0.771, "insulator_gap_ev": 4.089, "density_g_cm3": 5.388, "optical_permittivity": 4.391}, "standard_errors_of_sampling": {"electron_barrier_ev": 0.167, "hole_barrier_ev": 0.176, "insulator_gap_ev": 0.108, "density_g_cm3": 0.029, "optical_permittivity": 0.032}, "partly_crystallised_but_counted_with_the_rest": {"stacks": "0 of 10", "cells_of_the_glass": "0 of 6"}, "definitions": "The barrier for holes is the channel's valence edge less the insulator's, and that for electrons is the insulator's conduction edge less the channel's. By our own rule, the glass's valence edge passes over one filled level for every 20 anions, which in oxides usually puts it 0.2 to 0.7 eV under the highest, and with nitrogen can put it further. Its conduction edge passes over up to as many empty levels that are spread over fewer than ten atoms.", "run_times": ["r²SCAN and HSE06 on the channel's crystal in our DFT code (4 atoms): 11 s on 16 vCPUs (Intel Xeon).", "melt, quench and vibrations of the glass with PET-MAD, 6 runs (97 atoms): 1,858 to 2,041 s each on 4 vCPUs (AMD EPYC).", "r²SCAN relaxation of the glass in our DFT code, 6 runs (97 atoms): 302 to 927 s each on 16 vCPUs (Intel Xeon).", "levels of the glass in our DFT code, once with HSE06 and twice with dielectric-dependent PBE0, 6 runs (97 atoms): 361 to 512 s each on 16 vCPUs (Intel Xeon).", "melt and quench of the insulator on the channel with PET-MAD, 10 runs (283 atoms): 1,113 to 5,206 s each on 16 vCPUs (AMD EPYC).", "r²SCAN relaxation of the stack in our DFT code, 10 runs (373 atoms): 660 to 1,631 s each on 16 vCPUs (Intel Xeon)."]}